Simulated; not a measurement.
{"material": "Fm-3m NiSi₂(110) on P6₃/mmc NiAs(10-11)", "family": "joints between two conductors", "design": {"substrate": "NiAs", "film": "NiSi2", "fit": 1}, "method": "One abrupt interface between two stoichiometric slabs in vacuum, at 0 K, with the film strained to the substrate. Indices are on the axes of each space group's standard setting. Each crystal was relaxed beforehand in r²SCAN+rVV10 in VASP. The learned potential PET-MAD ranked its faces and endings, and with D3 chose the arrangement, and but for magnetic metals and some other magnets set the film's thinning and inner displacements and each slab's far face, which DFT holds as they are. r²SCAN+rVV10 in our DFT code (PAW, 480 eV, dipole correction) relaxed up to 6 Å on each side of the interface, and the same atoms of each slab alone, for up to three pairs of endings. The values are those of the pair with the highest work of separation less the cost of its two cuts, which is the potential's less what the bare slabs gain in DFT.", "check_against_measurements": {"summary": "The works were compared with published values for 30 pairs. The 6 pairs of solid elements, whose values rest on estimated surface energies, were 0.27 J/m² off (root mean square), but the 24 of a metal on a carbide, nitride or boride, mostly measured as liquid drops and then raised by 28% (the median by which the solid metals' calculated surface energies exceed their liquids' measured surface tensions), were 1.3 J/m² too high on average, and their differences hardly beat predicting none (1.15 against 1.26 J/m²). The work functions of 41 faces, nearly all of elements, were 0.31 eV off, and 0.11 eV too low on average. Works between other compounds, and the distance, are unchecked. About a fifth of the library was added after this comparison: most of its magnets, ordered alloys and semimetals, every crystal of over 24 atoms, and those with Pr, Nd or a noble gas.", "properties": {"work of separation": {"bar": "missed, with an error in a change of 1.18 J/m², against a bar of 0.45 and 1.44 for predicting no change", "least_change_taken_as_resolved": "1.45 J/m²"}, "contact potential": {"bar": "missed, with an error in a change of 0.41 eV, against a bar of 0.30 and 0.82 for predicting no change", "least_change_taken_as_resolved": "0.45 eV"}}}, "warnings": ["Nothing tests how far the two crystals would react in time, or whether this interface could be grown. Other faces, endings or oxygen contents can give very different values."], "substrate": {"formula": "NiAs", "space_group": "P6_3/mmc", "lattice_lengths_A": [3.593, 3.593, 4.999], "face": "(10-11)", "cells_in_the_ending": 1, "outer_planes_before_relaxing": "Ni, NiAs at 1.2 Å, As at 1.5 Å, Ni at 2.6 Å", "on_the_relaxed_bare_face": "each element's outermost atom lies at a depth of 0.0 Å for Ni and 0.4 Å for As", "bare_work_function_eV": 4.69}, "film": {"formula": "NiSi2", "space_group": "Fm-3m", "lattice_lengths_A": [5.375, 5.375, 5.375], "face": "(110)", "cells_in_the_ending": 1, "outer_planes_before_relaxing": "NiSi₂, NiSi₂ at 1.9 Å", "on_the_relaxed_bare_face": "each element's outermost atom lies at a depth of 0.0 Å for Si and 0.1 Å for Ni", "note": "The lattice lengths are the unstrained crystal's, and the bare levels the strained film's.", "bare_work_function_eV": 4.77}, "fit": "6 cells of NiSi₂(110) on 6 of NiAs(10-11), with [001] along [1-210], in 127.0 Å² and 246 atoms; the film is strained by +3.3% and +0.3% in the plane and −0.8% along its normal", "values": {"work_of_separation_J_per_m2": 2.36, "shortest_distance_across_A": 2.14, "contact_potential_eV": 0.09}, "standard_errors": {}, "definitions": {"work_of_separation_J_per_m2": "The energy to part the interface into two relaxed slabs, with the film still strained.", "shortest_distance_across_A": "The shortest distance between an atom of the substrate and one of the film.", "contact_potential_eV": "The film's work function less the substrate's, on the bare faces that join."}, "search": ["the learned potential PET-MAD, with D3's dispersion, relaxed 32 placings of 2 pairs of endings, and has a work of separation of 2.46 J/m² for this one", "NiAs ends, before relaxing and in one cell of its face, in Ni, NiAs at 1.2 Å, As at 1.5 Å, Ni at 2.6 Å", "NiSi₂ ends, before relaxing and in one cell of its face, in NiSi₂, NiSi₂ at 1.9 Å"], "other_endings": ["in the same DFT with NiAs ending in NiAs, As at 0.4 Å, Ni at 1.5 Å, NiAs at 2.8 Å, which ranks 0.54 J/m² behind: contact potential −0.23 eV and work of separation 1.81 J/m², with a bare work function of 5.01 eV for NiAs and Si–Ni nearest across (its joined cell's furthest atom, of Ni, moved 0.42 Å)"], "bonding": "shortest distance across 2.14 Å (Si–Ni, the film's atom first); contacts within 1.17 times their covalent radii and 0.7 Å of both atoms' shortest: Si–Ni 12.6 per nm² at 2.14–2.56 Å, Ni–Ni 6.3 per nm² at 2.40–2.86 Å, Si–As 1.6 per nm² at 2.50 Å, Ni–As 1.6 per nm² at 2.51 Å", "structure": {"cell_A": [[-10.78, 0.0, 0.0], [0.0, -11.777, 0.0], [0.0, 0.0, 38.4]], "symbols": "As Ni As Ni As Ni As Ni As Ni As Ni As Ni As Ni As Ni As Ni As Ni As Ni As Ni As Ni As Ni As Ni As Ni As Ni As Ni As Ni As Ni As Ni As Ni As Ni As Ni As Ni As Ni As Ni As Ni As Ni As Ni As Ni As Ni As Ni As Ni As Ni As Ni As Ni As Ni As Ni As Ni As Ni As Ni As Ni As Ni As Ni As Ni As Ni As Ni As Ni As Ni As Ni As Ni As Ni As Ni As Ni As Ni As Ni As Ni As Ni Ni Si Si Ni Si Si Ni Si Si Ni Si Si Ni Si Si Ni Si Si Ni Si Si Ni Si Si Ni Si Si Ni Si Si Ni Si Si Ni Si Si Ni Si Si Ni Si Si Ni Si Si Ni Si Si Ni Si Si Ni Si Si Ni Si Si Ni Si Si Ni Si Si Ni Si Si Ni Si Si Ni Si Si Ni Si Si Ni Si Si Ni Si Si Ni Si Si Ni Si Si Ni Si Si Ni Si Si Ni Si Si Ni Si Si Ni Si Si Ni Si Si Ni Si Si Ni Si Si Ni Si Si Ni Si Si Ni Si Si Ni Si Si Ni Si Si", "substrate_atoms": 120, "positions_from_the_learned_potential_A": [[-7.19, -11.71, 6.83], [-7.19, -4.29, 7.28], [-8.98, -2.83, 7.22], [-8.99, -0.66, 8.34], [-7.19, -4.45, 9.54], [-8.98, -2.82, 9.67], [-7.19, -1.17, 9.84], [-8.99, -4.93, 11.05], [-8.98, -2.78, 12.1], [-7.19, -1.17, 12.32], [-7.19, -5.45, 12.54], [-7.24, -3.25, 13.62], [-7.21, -1.08, 14.72], [-7.18, -5.43, 14.83], [-9.01, -3.83, 15.19], [-8.94, -1.66, 16.28], [-7.15, -5.21, 17.12], [-9.02, -3.75, 17.66], [-7.12, -2.33, 17.83], [-8.67, -5.98, 18.6], [-3.6, -11.71, 6.83], [-3.6, -4.29, 7.28], [-5.39, -2.83, 7.22], [-5.39, -0.66, 8.34], [-3.59, -4.45, 9.54], [-5.39, -2.82, 9.67], [-3.59, -1.17, 9.84], [-5.39, -4.93, 11.05], [-5.39, -2.78, 12.1], [-3.59, -1.17, 12.32], [-3.59, -5.45, 12.54], [-3.53, -3.26, 13.62], [-3.57, -1.1, 14.72], [-3.62, -5.42, 14.85], [-5.39, -3.67, 14.99], [-5.4, -1.53, 16.26], [-3.64, -5.26, 17.16], [-5.38, -3.76, 17.33], [-3.65, -2.32, 17.83], [-5.43, -5.94, 18.55], [-5.39, -5.82, 6.83], [-5.39, -10.18, 7.28], [-7.19, -8.72, 7.22], [-7.19, -6.55, 8.34], [-5.39, -10.34, 9.54], [-7.19, -8.71, 9.67], [-5.39, -7.06, 9.84], [-7.19, -10.82, 11.05], [-7.19, -8.67, 12.1], [-5.39, -7.06, 12.32], [-5.39, -11.34, 12.54], [-5.39, -9.14, 13.64], [-5.39, -7.03, 14.74], [-5.39, -11.29, 14.83], [-7.22, -9.66, 15.17], [-7.17, -7.5, 16.3], [-5.39, -11.07, 17.11], [-7.16, -9.61, 17.65], [-5.39, -8.08, 17.84], [-6.86, -0.11, 18.61], [-0.0, -11.71, 6.83], [-0.0, -4.29, 7.28], [-1.8, -2.83, 7.22], [-1.8, -0.66, 8.34], [-10.78, -4.45, 9.54], [-1.8, -2.82, 9.67], [-0.0, -1.17, 9.84], [-1.8, -4.93, 11.05], [-1.8, -2.78, 12.1], [-0.0, -1.17, 12.32], [-0.0, -5.45, 12.54], [-0.01, -3.28, 13.64], [-10.78, -1.14, 14.77], [-10.77, -5.46, 14.98], [-1.77, -3.85, 15.2], [-1.84, -1.68, 16.27], [-10.76, -5.42, 17.43], [-1.76, -3.75, 17.67], [-0.0, -2.21, 17.73], [-2.02, -6.0, 18.58], [-1.8, -5.82, 6.83], [-1.8, -10.18, 7.28], [-3.59, -8.72, 7.22], [-3.6, -6.55, 8.34], [-1.8, -10.34, 9.54], [-3.59, -8.71, 9.67], [-1.8, -7.06, 9.84], [-3.6, -10.82, 11.05], [-3.59, -8.67, 12.1], [-1.8, -7.06, 12.32], [-1.8, -11.34, 12.54], [-1.77, -9.19, 13.61], [-1.76, -7.07, 14.79], [-1.76, -11.27, 15.03], [-3.56, -9.66, 15.17], [-3.61, -7.51, 16.27], [-1.82, -11.31, 17.53], [-3.62, -9.62, 17.65], [-1.81, -8.21, 18.03], [-3.92, -0.11, 18.61], [-8.99, -5.82, 6.83], [-8.99, -10.18, 7.28], [-0.0, -8.72, 7.22], [-0.0, -6.55, 8.34], [-8.98, -10.34, 9.54], [-10.78, -8.71, 9.67], [-8.98, -7.06, 9.84], [-0.0, -10.82, 11.05], [-10.78, -8.67, 12.1], [-8.98, -7.06, 12.32], [-8.98, -11.34, 12.54], [-9.02, -9.19, 13.61], [-9.02, -7.08, 14.79], [-9.02, -11.27, 15.03], [-0.0, -9.66, 15.23], [-0.01, -7.66, 16.49], [-8.96, -11.31, 17.54], [-10.78, -9.73, 18.39], [-8.97, -8.19, 18.02], [-0.01, -0.36, 19.04], [-8.09, -11.68, 31.46], [-9.49, -1.87, 31.57], [-1.3, -1.87, 31.56], [-0.0, -1.88, 29.54], [-1.31, -11.69, 29.69], [-9.47, -11.7, 29.69], [-8.09, -11.7, 27.78], [-9.39, -1.88, 27.76], [-1.39, -1.88, 27.76], [-10.78, -1.89, 25.9], [-1.32, -11.7, 25.9], [-9.46, -11.7, 25.9], [-8.04, -11.69, 24.05], [-9.33, -1.89, 24.09], [-1.45, -1.88, 24.09], [-0.0, -1.94, 22.35], [-1.25, -11.71, 22.3], [-9.53, -11.71, 22.3], [-8.37, -11.68, 20.46], [-9.52, -1.87, 20.38], [-1.26, -1.87, 20.37], [-2.7, -11.68, 31.46], [-4.1, -1.87, 31.57], [-6.69, -1.87, 31.56], [-5.39, -1.88, 29.54], [-6.7, -11.69, 29.69], [-4.08, -11.7, 29.69], [-2.7, -11.7, 27.78], [-4.0, -1.88, 27.76], [-6.78, -1.88, 27.76], [-5.39, -1.89, 25.9], [-6.71, -11.7, 25.9], [-4.07, -11.7, 25.9], [-2.75, -11.69, 24.05], [-4.06, -1.88, 23.97], [-6.72, -1.88, 23.97], [-5.39, -1.87, 22.02], [-6.74, -11.66, 22.08], [-4.04, -11.66, 22.09], [-2.41, -11.68, 20.47], [-3.83, -1.76, 20.26], [-6.96, -1.76, 20.26], [-8.09, -3.83, 31.46], [-9.49, -5.79, 31.57], [-1.3, -5.79, 31.56], [-0.0, -5.81, 29.54], [-1.31, -3.84, 29.69], [-9.47, -3.84, 29.69], [-8.09, -3.85, 27.78], [-9.39, -5.81, 27.76], [-1.39, -5.81, 27.76], [-10.78, -5.81, 25.9], [-1.32, -3.85, 25.9], [-9.46, -3.85, 25.9], [-8.02, -3.84, 24.02], [-9.31, -5.81, 24.11], [-1.48, -5.81, 24.11], [-0.0, -5.82, 22.43], [-1.32, -3.84, 22.23], [-9.46, -3.84, 22.24], [-8.26, -3.81, 20.32], [-9.56, -5.75, 20.54], [-1.23, -5.75, 20.55], [-2.7, -3.83, 31.46], [-4.1, -5.79, 31.57], [-6.69, -5.79, 31.56], [-5.39, -5.81, 29.54], [-6.7, -3.84, 29.69], [-4.08, -3.84, 29.69], [-2.7, -3.85, 27.78], [-4.0, -5.81, 27.76], [-6.78, -5.81, 27.76], [-5.39, -5.81, 25.9], [-6.71, -3.85, 25.9], [-4.07, -3.85, 25.9], [-2.76, -3.84, 24.02], [-4.05, -5.81, 24.0], [-6.73, -5.82, 24.0], [-5.39, -5.8, 22.15], [-6.73, -3.85, 22.03], [-4.05, -3.86, 22.02], [-2.53, -3.81, 20.31], [-3.95, -5.81, 20.21], [-6.85, -5.81, 20.25], [-8.09, -7.75, 31.46], [-9.49, -9.72, 31.57], [-1.3, -9.72, 31.56], [-0.0, -9.73, 29.54], [-1.31, -7.77, 29.69], [-9.47, -7.77, 29.69], [-8.09, -7.77, 27.78], [-9.39, -9.74, 27.76], [-1.39, -9.74, 27.76], [-10.78, -9.74, 25.9], [-1.32, -7.78, 25.9], [-9.46, -7.78, 25.9], [-8.02, -7.79, 24.03], [-9.34, -9.73, 24.08], [-1.44, -9.73, 24.08], [-0.0, -9.71, 22.33], [-1.32, -7.78, 22.23], [-9.47, -7.79, 22.23], [-8.27, -7.75, 20.36], [-9.53, -9.71, 20.35], [-1.25, -9.71, 20.35], [-2.7, -7.75, 31.46], [-4.1, -9.72, 31.57], [-6.69, -9.72, 31.56], [-5.39, -9.73, 29.54], [-6.7, -7.77, 29.69], [-4.08, -7.77, 29.69], [-2.7, -7.77, 27.78], [-4.0, -9.74, 27.76], [-6.78, -9.74, 27.76], [-5.39, -9.74, 25.9], [-6.71, -7.78, 25.9], [-4.07, -7.78, 25.9], [-2.76, -7.78, 24.03], [-4.07, -9.73, 23.95], [-6.71, -9.73, 23.95], [-5.39, -9.73, 21.93], [-6.72, -7.76, 22.03], [-4.06, -7.76, 22.02], [-2.53, -7.74, 20.35], [-3.85, -9.86, 20.04], [-6.94, -9.85, 20.03]], "relaxed_positions_A": [[-7.19, -11.71, 6.83], [-7.19, -4.29, 7.28], [-8.98, -2.83, 7.22], [-8.99, -0.66, 8.34], [-7.19, -4.45, 9.54], [-8.98, -2.82, 9.67], [-7.19, -1.17, 9.84], [-8.99, -4.93, 11.05], [-8.98, -2.78, 12.1], [-7.19, -1.17, 12.32], [-7.19, -5.45, 12.54], [-7.25, -3.28, 13.63], [-7.21, -1.11, 14.75], [-7.17, -5.48, 14.83], [-9.01, -3.87, 15.2], [-8.94, -1.69, 16.3], [-7.15, -5.22, 17.14], [-9.02, -3.77, 17.67], [-7.14, -2.36, 17.88], [-8.66, -6.02, 18.61], [-3.6, -11.71, 6.83], [-3.6, -4.29, 7.28], [-5.39, -2.83, 7.22], [-5.39, -0.66, 8.34], [-3.59, -4.45, 9.54], [-5.39, -2.82, 9.67], [-3.59, -1.17, 9.84], [-5.39, -4.93, 11.05], [-5.39, -2.78, 12.1], [-3.59, -1.17, 12.32], [-3.59, -5.45, 12.54], [-3.53, -3.28, 13.63], [-3.57, -1.12, 14.75], [-3.62, -5.48, 14.84], [-5.39, -3.71, 15.01], [-5.4, -1.56, 16.32], [-3.64, -5.25, 17.16], [-5.38, -3.77, 17.34], [-3.64, -2.36, 17.87], [-5.41, -5.96, 18.56], [-5.39, -5.82, 6.83], [-5.39, -10.18, 7.28], [-7.19, -8.72, 7.22], [-7.19, -6.55, 8.34], [-5.39, -10.34, 9.54], [-7.19, -8.71, 9.67], [-5.39, -7.06, 9.84], [-7.19, -10.82, 11.05], [-7.19, -8.67, 12.1], [-5.39, -7.06, 12.32], [-5.39, -11.34, 12.54], [-5.39, -9.16, 13.67], [-5.39, -7.07, 14.79], [-5.38, -11.35, 14.83], [-7.22, -9.68, 15.19], [-7.16, -7.5, 16.37], [-5.39, -11.09, 17.11], [-7.17, -9.65, 17.64], [-5.39, -8.14, 17.95], [-6.86, -0.15, 18.61], [-0.0, -11.71, 6.83], [-0.0, -4.29, 7.28], [-1.8, -2.83, 7.22], [-1.8, -0.66, 8.34], [-10.78, -4.45, 9.54], [-1.8, -2.82, 9.67], [-0.0, -1.17, 9.84], [-1.8, -4.93, 11.05], [-1.8, -2.78, 12.1], [0.0, -1.17, 12.32], [0.0, -5.45, 12.54], [-0.01, -3.31, 13.65], [-10.78, -1.17, 14.77], [-10.77, -5.51, 15.0], [-1.77, -3.88, 15.21], [-1.83, -1.7, 16.3], [-10.77, -5.45, 17.47], [-1.76, -3.77, 17.67], [-0.0, -2.26, 17.78], [-2.07, -6.03, 18.6], [-1.8, -5.82, 6.83], [-1.8, -10.18, 7.28], [-3.59, -8.72, 7.22], [-3.6, -6.55, 8.34], [-1.8, -10.34, 9.54], [-3.59, -8.71, 9.67], [-1.8, -7.06, 9.84], [-3.6, -10.82, 11.05], [-3.59, -8.67, 12.1], [-1.8, -7.06, 12.32], [-1.8, -11.34, 12.54], [-1.76, -9.2, 13.63], [-1.77, -7.1, 14.81], [-1.75, -11.32, 15.03], [-3.56, -9.68, 15.18], [-3.61, -7.51, 16.35], [-1.83, -11.33, 17.54], [-3.62, -9.65, 17.64], [-1.82, -8.23, 18.04], [-3.92, -0.15, 18.61], [-8.99, -5.82, 6.83], [-8.99, -10.18, 7.28], [-0.0, -8.72, 7.22], [-0.0, -6.55, 8.34], [-8.98, -10.34, 9.54], [-10.78, -8.71, 9.67], [-8.98, -7.06, 9.84], [-0.0, -10.82, 11.05], [-10.78, -8.67, 12.1], [-8.98, -7.06, 12.32], [-8.98, -11.34, 12.54], [-9.02, -9.2, 13.63], [-9.0, -7.11, 14.82], [-9.03, -11.32, 15.03], [-0.0, -9.69, 15.25], [-0.0, -7.67, 16.51], [-8.96, -11.33, 17.54], [-10.77, -9.72, 18.38], [-8.96, -8.22, 18.04], [-0.0, -0.35, 19.02], [-8.09, -11.66, 31.5], [-9.49, -1.85, 31.62], [-1.3, -1.85, 31.61], [-0.0, -1.86, 29.59], [-1.31, -11.67, 29.74], [-9.47, -11.67, 29.74], [-8.09, -11.68, 27.82], [-9.39, -1.86, 27.81], [-1.39, -1.86, 27.81], [-10.78, -1.86, 25.95], [-1.32, -11.68, 25.95], [-9.46, -11.68, 25.95], [-8.03, -11.67, 24.09], [-9.34, -1.87, 24.11], [-1.44, -1.87, 24.11], [-0.0, -1.92, 22.35], [-1.26, -11.69, 22.32], [-9.52, -11.69, 22.32], [-8.36, -11.67, 20.47], [-9.52, -1.86, 20.38], [-1.26, -1.86, 20.38], [-2.7, -11.66, 31.5], [-4.1, -1.85, 31.62], [-6.69, -1.85, 31.61], [-5.39, -1.86, 29.59], [-6.7, -11.67, 29.74], [-4.08, -11.67, 29.74], [-2.7, -11.68, 27.82], [-4.0, -1.86, 27.81], [-6.78, -1.86, 27.81], [-5.39, -1.86, 25.95], [-6.71, -11.68, 25.95], [-4.07, -11.68, 25.95], [-2.75, -11.67, 24.1], [-4.08, -1.86, 24.01], [-6.71, -1.86, 24.01], [-5.39, -1.85, 22.04], [-6.75, -11.65, 22.1], [-4.04, -11.65, 22.1], [-2.42, -11.68, 20.47], [-3.82, -1.76, 20.29], [-6.96, -1.76, 20.29], [-8.09, -3.81, 31.5], [-9.49, -5.77, 31.62], [-1.3, -5.77, 31.61], [-0.0, -5.79, 29.59], [-1.31, -3.82, 29.74], [-9.47, -3.82, 29.74], [-8.09, -3.83, 27.82], [-9.39, -5.79, 27.81], [-1.39, -5.79, 27.81], [-10.78, -5.79, 25.95], [-1.32, -3.83, 25.95], [-9.46, -3.83, 25.95], [-8.02, -3.82, 24.07], [-9.31, -5.79, 24.14], [-1.47, -5.79, 24.14], [-0.0, -5.8, 22.46], [-1.33, -3.83, 22.26], [-9.46, -3.83, 22.26], [-8.25, -3.79, 20.34], [-9.56, -5.73, 20.54], [-1.23, -5.73, 20.54], [-2.7, -3.81, 31.5], [-4.1, -5.77, 31.62], [-6.69, -5.77, 31.61], [-5.39, -5.79, 29.59], [-6.7, -3.82, 29.74], [-4.08, -3.82, 29.74], [-2.7, -3.83, 27.82], [-4.0, -5.79, 27.81], [-6.78, -5.79, 27.81], [-5.39, -5.79, 25.95], [-6.71, -3.83, 25.95], [-4.07, -3.83, 25.95], [-2.77, -3.82, 24.07], [-4.07, -5.79, 24.04], [-6.71, -5.79, 24.04], [-5.39, -5.78, 22.16], [-6.72, -3.84, 22.05], [-4.06, -3.84, 22.05], [-2.54, -3.79, 20.34], [-3.93, -5.82, 20.23], [-6.86, -5.81, 20.25], [-8.09, -7.73, 31.5], [-9.49, -9.7, 31.62], [-1.3, -9.7, 31.61], [-0.0, -9.71, 29.59], [-1.31, -7.75, 29.74], [-9.47, -7.75, 29.74], [-8.09, -7.75, 27.82], [-9.39, -9.71, 27.81], [-1.39, -9.71, 27.81], [-10.78, -9.72, 25.95], [-1.32, -7.75, 25.95], [-9.46, -7.75, 25.95], [-8.02, -7.76, 24.07], [-9.35, -9.71, 24.11], [-1.43, -9.71, 24.11], [-0.0, -9.7, 22.35], [-1.3, -7.76, 22.27], [-9.48, -7.76, 22.27], [-8.27, -7.74, 20.4], [-9.54, -9.7, 20.36], [-1.25, -9.71, 20.36], [-2.7, -7.73, 31.5], [-4.1, -9.7, 31.62], [-6.69, -9.7, 31.61], [-5.39, -9.71, 29.59], [-6.7, -7.75, 29.74], [-4.08, -7.75, 29.74], [-2.7, -7.75, 27.82], [-4.0, -9.71, 27.81], [-6.78, -9.71, 27.81], [-5.39, -9.72, 25.95], [-6.71, -7.75, 25.95], [-4.07, -7.75, 25.95], [-2.77, -7.76, 24.07], [-4.09, -9.71, 23.97], [-6.7, -9.71, 23.97], [-5.39, -9.73, 21.94], [-6.72, -7.75, 22.04], [-4.07, -7.75, 22.04], [-2.52, -7.74, 20.4], [-3.82, -9.81, 20.05], [-6.96, -9.81, 20.05]], "largest_force_eV_per_A": 0.028}, "run_times": ["structure search with the learned potential PET-MAD and D3 (246 atoms): 603 s on 16 vCPUs (AMD EPYC).", "r²SCAN+rVV10 relaxation of a slab in our DFT code, 5 runs (120 to 246 atoms): 190 to 1,027 s each on 16 vCPUs (Intel Xeon).", "r²SCAN+rVV10 single point of a slab in our DFT code, 2 runs (246 atoms): 883 to 1,164 s each on 60 vCPUs (Intel Xeon).", "r²SCAN+rVV10 single point of a slab in our DFT code, 3 runs (120 to 126 atoms): 354 to 557 s each on 16 vCPUs (Intel Xeon)."]}